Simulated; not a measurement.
{"formula": "Tl8I4Br3F", "space_group": "C2/m", "property": "Bader charges", "method": {"name": "r²SCAN+rVV10, with Bader's analysis of the density", "program": "our DFT code", "known_error": "In our tests on over 100 crystals, our DFT code's and VASP's mean charges of an element differed by 0.01 e in the median, and by about 0.3 e at most, in perchlorates, where our DFT code's match a calculation with all the electrons."}, "notes": ["Sites are numbered by element in the order of the structure's list, and are given only where an element's atoms differ by 0.05 e or more.", "A Bader charge is not an oxidation state: in a salt it's usually smaller, and in an alloy it also counts how the atoms share the space.", "Our own script averages the atoms' charges, and gives any maximum of the density on a bond between two like atoms of a non-metal or metalloid to those atoms.", "The values leave out spin–orbit coupling.", "The remaining notes are on the crystal's structure and ground state.", "Without spin–orbit coupling, the gap in r²SCAN+rVV10 of a halide of Tl or Pb is typically about 10% too narrow.", "With spin–orbit coupling a gap in r²SCAN+rVV10 is usually too narrow, so it needn't be nearer the real one than the gap without."], "structure": {"cell": {"a": 15.933, "b": 9.435, "c": 9.372, "beta": 123.62}, "sites": [["Tl", "4i", 0.2545, 0, 0.2416], ["Tl", "4i", 0.2421, 0, 0.757], ["Tl", "8j", 0.0068, 0.2864, 0.7092], ["I", "2a", 0, 0, 0], ["I", "2b", 0, 0.5, 0], ["I", "4f", 0.25, 0.25, 0.5], ["Br", "2c", 0, 0, 0.5], ["Br", "4e", 0.25, 0.25, 0], ["F", "2d", 0, 0.5, 0.5]], "relaxed_in": "r²SCAN+rVV10", "starting_structure": "a calculated one from the Alexandria database"}, "values": {"mean_charges_e": {"Tl": 0.64, "I": -0.58, "Br": -0.66, "F": -0.83}, "charges_of_unlike_sites_e": {"Tl1": 0.62, "Tl2": 0.61, "Tl3": 0.67}, "mean_basin_volumes_Å3": {"Tl": 32.4, "I": 49.6, "Br": 37.3, "F": 17.3}}, "ground_state": {"method": "r²SCAN+rVV10", "program": "our DFT code", "energy_above_hull_meV_per_atom": 60, "magnetic_order": "none"}, "run_times": {"this_property": ["Our DFT code, r²SCAN+rVV10 single point with Bader charges (16 atoms, 4×4×4 k-mesh): 21 s on 16 vCPUs (Intel Xeon)."]}}